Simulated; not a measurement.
{"formula": "MgCdSi2As4", "space_group": "I-4", "property": "self-trapping of a carrier as a small polaron", "of": {"carrier": "hole"}, "method": {"name": "r²SCAN supercell at one k-point, searched from several distortions in PBEsol, with the carrier's self-interaction avoided by taking its energy from an orbital of the distorted, neutral cell and its forces from a run with a twentieth of it", "program": "VASP 6.6.1, with our DFT code for the permittivities", "known_error": "In 34 cases in oxides and halides, of which only three were free holes, it agreed with measurement on whether a carrier traps itself."}, "notes": ["A starting distortion around a single atom was calculated for As, and for no other element.", "Only a few of the crystal's bonds and sites were distorted, so a trap elsewhere isn't ruled out.", "The remaining notes are on the crystal's structure and ground state.", "The gap in r²SCAN is typically 20 to 30% too narrow, by our tests."], "structure": {"cell": {"a": 5.913, "c": 10.823}, "sites": [["Mg", "2a", 0, 0, 0], ["Cd", "2c", 0, 0.5, 0.25], ["Si", "2b", 0, 0, 0.5], ["Si", "2d", 0, 0.5, 0.75], ["As", "8g", 0.2114, 0.2535, 0.6229]], "relaxed_in": "r²SCAN", "starting_structure": "a calculated one from the Open Quantum Materials Database"}, "values": {"trapping_energy_eV": 0.0}, "ground_state": {"method": "r²SCAN", "program": "our DFT code", "energy_above_hull_meV_per_atom": 0, "magnetic_order": "none"}, "notes_on_the_results": {"notes": ["The supercell has 48 atoms, and its images lie 10.8 Å apart. In that cell, at one mean-value k-point, away from Γ, VASP relaxed one starting distortion with PBEsol, in which it never bound the hole, and then that one with r²SCAN. In r²SCAN, at that k-point, the undistorted cell's highest filled orbital is 82% on As and 11% on Cd, counting only what lies within spheres about the atoms.", "No self-trapped hole was found. From the likeliest starting structure it spread too far to count as localised in both functionals, even when the forces that it exerts on the atoms were artificially increased. So the trapping energy is given as 0. A large polaron, wider than the cell, isn't ruled out."]}, "run_times": {"this_property": ["Our DFT code, r²SCAN single point (8 atoms, 4×4×4 k-mesh): 8 s on 4 vCPUs (Intel Xeon 6975P-C).", "Our DFT code, r²SCAN DFPT Γ-point phonons, permittivity and Born charges with their ground state (8 atoms, 75 k-points, 7×7×7 k-mesh for the density and further k-points of its own for the field's response): 2.8 min on 4 vCPUs (Intel Xeon 6975P-C).", "pydefect, finite-size charge corrections: 2 s on 4 vCPUs (Intel Xeon)."]}}